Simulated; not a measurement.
{"formula": "TiCl3", "space_group": "C2/m", "property": "refractive index and optical absorption", "method": {"name": "r²SCAN+U+rVV10 by independent particles, moved to HSE06's gap, without excitons, local fields, phonons or spin–orbit coupling", "program": "dft", "known_error": "We have no test on magnets, and in our tests on 54 other crystals with direct gaps over 1.2 eV, it missed the refractive index measured below the gap by 3% on average."}, "notes": ["In a magnet one shift for all transitions is crude, and those within an ion's own shell, which colour many such crystals, are missing. Local fields would lower the index and the absorption most for light polarised perpendicular to its layers. In our tests on four layered semiconductors, that index less the one within the layers was 0.2 to 0.6 too high, so a large birefringence may be half the real one, and a small one many times too small or of the wrong sign.", "The onsets share the error of HSE06's gap. In our tests on 44 magnetic insulators of 3d metals, HSE06 missed the measured gap, mostly an edge of absorption, by 0.7 eV on average, and was usually too wide.", "The remaining notes are on the crystal's structure and ground state.", "In our tests on five chlorides and bromides, the gap in r²SCAN with a U was up to 1.5 eV too narrow.", "r²SCAN+U+rVV10 can choose the wrong magnetic order, or give one to a crystal that really has none.", "A U can give moments to a compound with one d electron that really has none, as it does the metal SrVO₃, and VO₂, whose ions really pair.", "With a U, an order of the d orbitals can distort a crystal far more than it really does."], "values": {"refractive_index_at_long_wavelengths": 1.93, "electronic_permittivity": 3.73, "refractive_index_at_589_nm": 2.0, "refractive_index_at_589_nm_by_polarisation": {"at 25° from c": 1.92, "along b": 1.98, "at 25° from a": 2.1}, "birefringence_at_long_wavelengths": 0.138, "birefringence_at_589_nm": 0.185, "abbe_number": null, "onset_of_direct_absorption_at_1_per_μm_eV": 2.66, "onset_above_band_gap_eV": 0.07, "onset_of_direct_absorption_at_10_per_μm_eV": 4.53, "direct_absorption_at_589_nm_per_μm": 0, "efficiency_of_an_ideal_solar_cell_0.5_μm_thick_by_direct_absorption_percent": 7.3}, "measured": ["Measured on TiCl3 (P63/mcm): refractive index 1.85 (at 700 nm, optical interference during film growth)."], "structure": {"cell": {"a": 6.093, "b": 10.834, "c": 5.868, "beta": 90.01}, "sites": [["Ti", "4g", 0, 0.1607, 0], ["Cl", "4i", 0.153, 0, 0.7602], ["Cl", "8j", 0.1821, 0.3242, 0.7654]], "relaxed_in": "r²SCAN+U+rVV10 (U = 1.4 eV on Ti)", "starting_structure": "a calculated one from the Materials Project"}, "ground_state": {"method": "r²SCAN+U+rVV10", "program": "dft", "energy_above_hull_meV_per_atom": 0, "magnetic_order": "antiferromagnetic"}, "notes_on_the_results": {"notes": ["Every transition is moved up by 0.91 eV, which makes the least direct gap 2.66 eV, as in HSE06. The band gap in HSE06 is 2.59 eV, and without phonons nothing is absorbed between the two.", "The transition across r²SCAN+U+rVV10's least direct gap is weak: its Kane energy 2|p|²/m is 0.03 eV, as a mean over polarisations. The first transition at that point whose mean Kane energy is 1 eV or more lies 2.54 eV higher.", "The polarisations' onsets lie close together: their spread, from where one reaches 1 per μm to where all do, is 0.08 eV.", "Up to 10 eV, the mean ε₂, smoothed by 0.1 eV, has peaks of 0.41 at 3.0 eV, 3.2 at 5.2 eV and 4.7 at 6.9 eV.", "The mean index rises by 0.0902 from 656 to 486 nm, for an Abbe number of 11.1, which doesn't count, since the crystal absorbs at or near those wavelengths.", "Sunlight (AM1.5G) offers 5.2 mA/cm² above the band gap of 2.59 eV, of which a film 500 nm thick on a mirror, with no reflection at its front, absorbs 3.5 by direct transitions. With only the radiative loss of a perfect absorber with that gap, a film's efficiency would be 7.3%.", "The remaining notes are on the crystal's structure and ground state.", "The crystal's relaxation began in space group P-31m with 8 atoms in the primitive cell, and didn't keep that symmetry."]}, "run_times": {"this_property": ["HSE06 single point with band energies (16 atoms, 18 k-points, bands at 8 k-points, spin-polarised): 24 s on 16 vCPUs (AMD EPYC).", "r²SCAN+U+rVV10 single point with independent-particle optics (16 atoms, 96 k-points, 158 bands, k·p interpolation between the k-points, spin-polarised): 83 s on 16 vCPUs (AMD EPYC).", "r²SCAN+U+rVV10 single point with independent-particle optics (16 atoms, 96 k-points, 1 k-point for the optics, 48 empty bands, spin-polarised): 45 s on 16 vCPUs (AMD EPYC).", "Together these used 41 vCPU-minutes."]}}